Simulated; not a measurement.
{"formula": "CuZn2InS4", "space_group": "I-42m", "property": "refractive index and optical absorption", "method": {"name": "r²SCAN by independent particles, moved to HSE06's gap, without excitons, local fields, phonons or spin–orbit coupling", "program": "dft", "known_error": "In our tests on 54 crystals with direct gaps over 1.2 eV, it missed the refractive index measured below the gap by 3% on average, while Abbe numbers were about a quarter too high, and absorption near the edge was often only half the measured."}, "notes": ["The onsets share the error of HSE06's gap. In our tests on 80 compounds of Cu or Ag, HSE06 missed the measured gap by 0.35 eV on average, and was usually too narrow.", "The remaining notes are on the crystal's structure and ground state.", "r²SCAN puts Cu's and Ag's filled d levels too high, so such a compound's gap is typically 0.6 to 1.1 eV too narrow, and can close."], "caution": "Some of these results are doubtful; see the notes after them.", "structure": {"cell": {"a": 5.453, "c": 10.956}, "sites": [["Cu", "2a", 0, 0, 0], ["Zn", "4d", 0, 0.5, 0.25], ["In", "2b", 0, 0, 0.5], ["S", "8i", 0.2362, 0.2362, 0.1286]], "relaxed_in": "r²SCAN", "starting_structure": "a calculated one from the Materials Project"}, "values": {"refractive_index_at_long_wavelengths": 2.44, "electronic_permittivity": 5.97, "refractive_index_at_589_nm": 2.72, "refractive_index_at_589_nm_by_polarisation": {"across c": 2.75, "along c": 2.66}, "birefringence_at_long_wavelengths": 0.026, "birefringence_at_589_nm": 0.09, "abbe_number": null, "onset_of_direct_absorption_at_1_per_μm_eV": 2.08, "onset_above_band_gap_eV": 0.03, "onset_of_direct_absorption_at_10_per_μm_eV": 3.29, "direct_absorption_at_589_nm_per_μm": 1.4, "efficiency_of_an_ideal_solar_cell_0.5_μm_thick_by_direct_absorption_percent": 20.3}, "ground_state": {"method": "r²SCAN", "program": "dft", "energy_above_hull_meV_per_atom": 5, "magnetic_order": "none"}, "notes_on_the_results": {"notes": ["Every transition is moved up by 0.85 eV, which makes the least direct gap 2.05 eV, as in HSE06. That is also its band gap.", "The transition across r²SCAN's least direct gap, at Γ, is allowed: its Kane energy 2|p|²/m is 3.3 eV, as a mean over polarisations (5.0 across c and 0.00 along c). That is summed over the 2 transitions within about 0.03 eV of the lowest. Another strong transition lies only 0.11 eV higher, and isn't counted.", "Some polarisation reaches 1 per μm at 2.07 eV, and at 2.18 eV all of them do, a spread of 0.11 eV. By axis, it is first reached at 2.07 eV across c and 2.18 eV along c.", "Up to 9 eV, the mean ε₂, smoothed, has peaks of 4.1 at 3.6 eV, 6.9 at 5.9 eV and 11 at 7.5 eV.", "Light of 589 nm lies above the direct gap, so the index there is the real part of a complex one, which we haven't tested and which can change fast with the wavelength. The mean index rises by 0.0929 from 656 to 486 nm, for an Abbe number of 18.5, which doesn't count, since the crystal absorbs at or near those wavelengths.", "Sunlight (AM1.5G) offers 13.5 mA/cm² above the band gap of 2.05 eV, of which a film 500 nm thick on a mirror, with no reflection at its front, absorbs 12.6. With only the radiative loss of a perfect absorber with that gap, a film's efficiency would be 20.3%."]}, "run_times": {"this_property": ["HSE06 single point (8 atoms, 5×5×5 k-mesh): 25 s on 16 vCPUs (AMD EPYC).", "r²SCAN single point with independent-particle optics, 2 runs (8 atoms, 5×5×5 k-mesh): 7 s (1 k-point for the optics, 12 empty bands) and 87 s (32 empty bands) on 4 vCPUs (AMD EPYC).", "Together these used 13 vCPU-minutes."]}}